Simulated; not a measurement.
{"formula": "ScNbIr2Bi2", "space_group": "Pmn2_1", "property": "relaxed structure and formation energy", "method": {"name": "r²SCAN", "program": "dft", "known_error": "On compounds other than oxides and halides in our tests, it missed measured formation enthalpies by 0.06 eV per atom and volumes by 1.6% on average. Its competing phases and elements may have used any of our builds. Put on one zero, their energies agreed within 0.13 meV per atom in nine of ten, but about one magnetic run in fifty ended in another state."}, "notes": ["A learned potential took the relaxation's first steps, and DFT finished it. No distortion of lower symmetry was looked for, except any that an order of spins or orbitals brings, so the crystal may be unstable against one.", "The values with spin–orbit coupling rest on a further run, with no atom moved. All the others leave it out. In our tests on four compounds of Pb, formation energies lay 0.12 eV per atom below measured enthalpies on average without the coupling, and 0.03 below with it.", "The hull is built from a list of measured and predicted phases of these elements, in the same method. Most of those were relaxed by a learned potential and then loosely by DFT, which in a few left the potential's cell as it was.", "In our tests the cohesive energies of 22 transition metals missed by 0.4 eV per atom on average, and a compound carries its elements' errors in proportion.", "Without spin–orbit coupling, which lowers free atoms of Tl, Pb, Bi and Po, the cohesive energy is too high.", "A label such as Ir1 counts that element's sites, in the structure's order.", "Our list of phases has no other structure of this formula, so none was compared.", "Without spin–orbit coupling, the gap in r²SCAN of a compound of Pb, Bi or Po can be far wider than the real one, as it is in PbTe and Bi₂Te₃."], "caution": "Some of these results are doubtful; see the notes after them.", "structure": {"cell": {"a": 4.511, "b": 9.007, "c": 6.37}, "sites": [["Sc", "2a", 0, 0.1249, 0], ["Nb", "2a", 0, 0.6229, 0.023], ["Ir", "2a", 0, 0.3871, 0.2813], ["Ir", "2a", 0, 0.8603, 0.2437], ["Bi", "2a", 0, 0.1185, 0.4969], ["Bi", "2a", 0, 0.6327, 0.5292]], "relaxed_in": "r²SCAN", "before_relaxation": {"source": "a calculated one from the Open Quantum Materials Database", "space_group": "Pmn2_1", "cell": {"a": 4.535, "b": 9.041, "c": 6.402}, "sites": [["Sc", "2a", 0, 0.1251, 0], ["Nb", "2a", 0, 0.6236, 0.0176], ["Ir", "2a", 0, 0.3861, 0.2763], ["Ir", "2a", 0, 0.862, 0.2425], ["Bi", "2a", 0, 0.1185, 0.4968], ["Bi", "2a", 0, 0.6322, 0.5241]]}}, "values": {"formation_energy_eV_per_atom": -0.587, "energy_above_hull_meV_per_atom": 24, "cohesive_energy_eV_per_atom": 5.47, "band_gap_eV": 0.51, "gap_is_direct": true, "least_direct_gap_eV": 0.51, "density_g_per_cm3": 12.06, "volume_Å3_per_atom": 21.57, "magnetic_order": "none", "formation_energy_with_spin_orbit_eV_per_atom": -0.522, "band_gap_with_spin_orbit_eV": 0.48, "least_direct_gap_with_spin_orbit_eV": 0.48, "dimensions_of_bonding": 3, "is_polar": true, "nearest_neighbours_Å": {"Nb–Ir": 2.56, "Ir–Bi": 2.72, "Sc–Ir": 2.79}, "neighbours": {"Sc": "4 Ir (2 at 2.79, 1 at 2.85 and 1 at 2.96 Å) and 6 Bi at 3.14 to 3.21 Å", "Nb": "4 Ir (1 at 2.56, 1 at 2.69 and 2 at 2.73 Å) and 6 Bi at 3.15 to 3.25 Å", "Ir1": "3 Nb (1 at 2.69 and 2 at 2.73 Å), 4 Bi (1 at 2.72, 2 at 2.77 and 1 at 2.78 Å) and 1 Sc at 2.96 Å", "Ir2": "1 Nb at 2.56 Å, 4 Bi (1 at 2.74, 2 at 2.76 and 1 at 2.83 Å) and 3 Sc (2 at 2.79 and 1 at 2.85 Å)", "Bi1": "4 Ir (2 at 2.76, 1 at 2.78 and 1 at 2.83 Å), 4 Sc (2 at 3.15, 1 at 3.17 and 1 at 3.21 Å) and 2 Nb at 3.25 Å", "Bi2": "4 Ir (1 at 2.72, 1 at 2.74 and 2 at 2.77 Å), 2 Sc at 3.14 Å and 4 Nb (1 at 3.15, 2 at 3.22 and 1 at 3.23 Å)"}, "lowest_mixture_of_other_formulas": [{"formula": "ScBi", "space_group": "P6_3/mmc", "share_of_atoms": 0.333, "formation_energy_eV_per_atom": -0.85, "structure_is_from": "our own calculations"}, {"formula": "NbIr3", "space_group": "P6_3/mmc", "share_of_atoms": 0.333, "formation_energy_eV_per_atom": -0.687, "structure_is_by_analogy": true}, {"formula": "NbIr", "space_group": "Cmcm", "share_of_atoms": 0.167, "formation_energy_eV_per_atom": -0.59}, {"formula": "Bi", "share_of_atoms": 0.167}], "energy_above_that_mixture_meV_per_atom": 24}, "notes_on_the_results": {"notes": ["With a gap as narrow as this crystal's, r²SCAN can put the wrong valley lowest, as it does in Ge.", "The formation energy is relative to hcp Sc (ferromagnetic in r²SCAN, unlike the real metal; the moments lower that metal by about 40 meV per Sc atom), bcc Nb, fcc Ir and rhombohedral Bi.", "The NbIr₃ in the mixture lies 9 meV per atom below a measured form, which is in space group Pm-3m (COD 1538111).", "No moments survive from a start with parallel spins.", "The band gap is direct, at Γ.", "Spin–orbit coupling changes the gap by at most a third, and on average narrows the direct gaps by under a third of the least one, so the bands are taken not to be inverted by it."]}, "run_times": {"relaxation_and_ground_state": ["The learned potential PET-MAD, first guess at the structure, which DFT may not use (12 atoms): 10 s on 4 vCPUs (AMD EPYC).", "r²SCAN single point, 4 runs (12 atoms): from 11 s (48 k-points) to 33 s (128 k-points) on 4 vCPUs (AMD EPYC), summing to 84 s.", "r²SCAN relaxation (12 atoms, 80 k-points, 6 steps): 14 s on 16 vCPUs (AMD EPYC).", "r²SCAN single point with band energies (12 atoms, 96 k-points, bands at 114 k-points): 20 s on 16 vCPUs (AMD EPYC).", "r²SCAN single point with band energies, 2 runs (12 atoms, 96 k-points): 17 s (bands at 9 k-points) and 21 s (bands at 6 k-points) on 4 vCPUs (AMD EPYC).", "r²SCAN+SOC single point with band energies, 2 runs (12 atoms, 48 k-points): 16 s (with a search for the band edges over many further k-points) and 20 s (bands at 14 k-points) on 16 vCPUs (AMD EPYC).", "Together these used 27 vCPU-minutes."]}}